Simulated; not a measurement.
{"formula": "Li3Mg2TaO6", "space_group": "C2/m", "property": "spin–orbit splittings at the band edges", "method": {"name": "r²SCAN with spin–orbit coupling", "program": "dft", "known_error": "In our tests on 11 semiconductors with no atom heavier than tellurium, r²SCAN's split-off energies were typically 5% under the measured ones (in Carrier and Wei, arXiv:cond-mat/0403409), while its gaps are usually too narrow, and its spin splittings have had only one test against measurement (Sakano et al., arXiv:1205.3005)."}, "notes": ["The bands, and so the gap, were made self-consistent with spin–orbit coupling, with no atom moved.", "The crystal has an inversion, which with time reversal keeps every level twofold, so no band's spins are split.", "Coordinates of k are in the reciprocal axes of the conventional cell.", "The remaining notes are on the crystal's structure and ground state.", "In a wide-gap oxide of Ti, V, Nb, Ta, Mo or W, the gap in r²SCAN is typically 0 to 15% below the measured edge of absorption, by our tests."], "structure": {"cell": {"a": 5.189, "b": 8.977, "c": 5.14, "beta": 109.77}, "sites": [["Li", "2a", 0, 0, 0], ["Li", "4g", 0, 0.3282, 0], ["Mg", "4h", 0, 0.1664, 0.5], ["Ta", "2d", 0, 0.5, 0.5], ["O", "4i", 0.2563, 0, 0.7268], ["O", "8j", 0.2365, 0.3399, 0.7304]], "relaxed_in": "r²SCAN", "starting_structure": "a calculated one from the Alexandria database"}, "values": {"r²SCAN_gap_without_the_coupling_eV": 4.87, "r²SCAN_gap_with_the_coupling_eV": 4.84, "valence_top_at": "near k = (0.25, 0.17, −0.06)", "conduction_bottom_at": "zone-boundary point k = (0, 1, 0)", "valence_spin_splitting_meV": 0, "valence_spin_splitting_coefficient_α_eV_Å": 0, "conduction_spin_splitting_meV": 0, "conduction_spin_splitting_coefficient_α_eV_Å": 0}, "ground_state": {"method": "r²SCAN", "program": "dft", "energy_above_hull_meV_per_atom": 16, "magnetic_order": "none"}, "notes_on_the_results": {"notes": ["Without the coupling, neither edge is a threefold level that lies clear of the other bands, so no split-off energy is given."]}, "run_times": {"this_property": ["r²SCAN+SOC single point with band energies (12 atoms, 100 k-points, with a search for the band edges over many further k-points): 10 s on 16 vCPUs (Intel Xeon)."]}}